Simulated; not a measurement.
{"formula": "Ba2UVO6", "space_group": "R-3m", "property": "effective masses", "method": {"name": "r²SCAN+U without spin–orbit coupling or phonons, as the bare bands' conductivity masses, averaged over each edge's carriers at 300 K", "program": "The DFT code and BoltzTraP2 26.3.1", "known_error": "We have no test on magnets or on f bands, whose masses depend strongly on the functional and the U."}, "notes": ["A carrier's mass is the harmonic mean over directions.", "The distance to the next band is the least at one k-point, among the states within 0.1 eV of the edge.", "A density-of-states mass is that of one band with both spins which would hold as many carriers.", "The moments are held in their order, which a real crystal may have lost at 300 K. Another order, even of nearly the same energy, can halve or double a heavy mass.", "These masses can depend strongly on the U, and with the same U two codes differed by a quarter in one of our tests. Real carriers in such a crystal may hop as small polarons, which are left out.", "In reality an actinide's 5f bands are much changed by spin–orbit coupling and by correlation, which are left out, so the figures for any edge that is made of them are only a rough guide.", "Coordinates of k are in the reciprocal axes of the conventional cell.", "The remaining notes are on the crystal's structure and ground state.", "The ground state's moments on uranium are the spins alone, without the orbital moments that spin–orbit coupling brings. The real moments on uranium, and their order, may be quite different, or they may vanish.", "In our tests on oxides, the gap in r²SCAN with a U missed measured ones by 0.5 eV on average, and was about as often too wide as too narrow.", "r²SCAN+U can choose the wrong magnetic order, or give one to a crystal that really has none.", "With a U, an order of the d orbitals can distort a crystal far more than it really does."], "caution": "Some of these results are doubtful; see the notes after them.", "structure": {"cell": {"a": 5.905, "c": 14.566}, "sites": [["Ba", "6c", 0, 0, 0.249], ["U", "3a", 0, 0, 0], ["V", "3b", 0, 0, 0.5], ["O", "18h", 0.162, 0.838, 0.5811]], "relaxed_in": "r²SCAN+U (U = 1 eV on uranium and 1 eV on V)", "starting_structure": "a calculated one from the Alexandria database"}, "values": {"electron_mass_mₑ": 2.6, "electron_masses_by_direction_mₑ": {"in the ab plane": 2.9, "along c": 2.1}, "electron_density_of_states_mass_mₑ": 1.5, "effective_density_of_conduction_states_at_300_K_per_cm3": 4.6e+19, "conduction_bottom_at": "Γ", "distance_to_the_next_conduction_band_of_its_spin_eV": 1.02, "distance_to_the_conduction_bottom_of_the_other_spin_eV": 0.9, "hole_mass_mₑ": 2.1, "hole_masses_by_direction_mₑ": {"in the ab plane": 2.2, "along c": 1.9}, "hole_density_of_states_mass_mₑ": 2.7, "effective_density_of_valence_states_at_300_K_per_cm3": 1.1e+20, "valence_top_at": "zone-boundary point k = (0, 0.5, 1)", "distance_to_the_next_valence_band_of_its_spin_eV": 0.32, "distance_to_the_valence_top_of_the_other_spin_eV": 2.02}, "ground_state": {"method": "r²SCAN+U", "program": "dft", "energy_above_hull_meV_per_atom": 0, "magnetic_order": "ferromagnetic", "kind_of_order_is_decided_in_this_method": false}, "notes_on_the_results": {"notes": ["The gap of these bands, 0.92 eV, is well under HSE06's, 2.29, so their edges may be other states than the real ones, or have other shapes.", "The remaining notes are on the crystal's structure and ground state.", "The crystal's structure is within 0.1 Å of space group Fm-3m.", "The crystal's relaxation began in space group Fm-3m with 10 atoms in the primitive cell, and didn't keep that symmetry.", "The lowest calculated mixture of competing phases rests on the fitted energy of V, with which that metal's compounds are usually off by 0.1 eV for each of its atoms, and seldom by over 0.3. Alloys and other metal-rich compounds of V are left out in r²SCAN+U, and one of them might lower the mixture.", "The magnetic order is undecided, since the lowest states are too close to rank with confidence.", "The gap depends on the order: in r²SCAN+U and on the same k-points, another state, with opposed spins and no net moment, has a gap that is 0.38 eV wider."]}, "run_times": {"this_property": ["r²SCAN+U single point with band energies, 5 runs (10 atoms, 400 k-points, spin-polarised): from 12 s (bands at 44 k-points) to 26 s (bands at 320 k-points) on 16 vCPUs (AMD EPYC), summing to 1.7 min.", "BoltzTraP2, band interpolation and Boltzmann transport (10 atoms, 3 bands, 392 irreducible k-points): 8 s on 4 vCPUs (Intel Xeon).", "Together these used 28 vCPU-minutes."]}}